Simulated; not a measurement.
{"formula": "HfMnC", "space_group": "P-62m", "property": "relaxed structure and formation energy", "method": {"name": "r²SCAN", "program": "dft", "known_error": "On alloys and other crystals with few anions or none in our tests, it missed measured formation enthalpies by 0.05 eV per atom and volumes by 1.5% on average. Its competing phases and elements may have used any of our builds. Put on one zero, their energies agreed within 0.13 meV per atom in nine of ten, but about one magnetic run in fifty ended in another state."}, "notes": ["The values with spin–orbit coupling rest on a further run, with no atom moved. All the others leave it out.", "The hull is built from a list of measured and predicted phases of these elements, in the same method. Most of those were relaxed by a learned potential and then loosely by DFT, which in a few left the potential's cell as it was.", "In our tests the cohesive energies of 22 transition metals missed by 0.4 eV per atom on average, and a compound carries its elements' errors in proportion.", "The states at the Fermi level are averaged over about 0.1 eV.", "A label such as C1 counts that element's sites, in the structure's order.", "Our list of phases has no other structure of this formula, so none was compared."], "values": {"formation_energy_eV_per_atom": -0.254, "energy_above_hull_meV_per_atom": 470, "cohesive_energy_eV_per_atom": 5.99, "band_gap_eV": 0.0, "states_at_fermi_level_per_eV_per_atom": 0.33, "unenhanced_sommerfeld_coefficient_mJ_per_K2_per_mol_of_atoms": 0.79, "density_g_per_cm3": 12.24, "volume_Å3_per_atom": 11.1, "magnetic_order": "none", "list_of_orders": [{"order": "no moments", "energy_meV_per_magnetic_atom": 0}, {"order": "parallel spins (2.4 μB on Mn)", "energy_meV_per_magnetic_atom": 207}], "formation_energy_with_spin_orbit_eV_per_atom": -0.257, "band_gap_with_spin_orbit_eV": 0.0, "states_at_fermi_level_with_spin_orbit_per_eV_per_atom": 0.34, "dimensions_of_bonding": 3, "is_polar": false, "nearest_neighbours_Å": {"Mn–C": 2.13, "Hf–C": 2.41}, "neighbours": {"Hf": "5 C (4 at 2.41 and 1 at 2.48 Å), 6 Mn (4 at 2.65 and 2 at 2.66 Å) and 6 Hf (2 at 3.08 and 4 at 3.22 Å)", "Mn": "4 C (2 at 2.13 and 2 at 2.38 Å), 2 Mn at 2.53 Å and 6 Hf (4 at 2.65 and 2 at 2.66 Å) [MnC₄ tetrahedron, uneven bonds, angles 93 to 117°]", "C1": "6 Mn at 2.13 Å and 3 Hf at 2.48 Å [CMn₆Hf₃ tricapped trigonal prism]", "C2": "3 Mn at 2.38 Å and 6 Hf at 2.41 Å"}, "lowest_mixture_of_other_formulas": [{"formula": "HfC", "space_group": "Fm-3m", "share_of_atoms": 0.667, "formation_energy_eV_per_atom": -1.086, "structure_is_from": "the Materials Project"}, {"formula": "Mn", "share_of_atoms": 0.333}], "energy_above_that_mixture_meV_per_atom": 470}, "structure": {"cell": {"a": 6.115, "c": 3.084}, "sites": [["Hf", "3f", 0.4057, 0, 0], ["Mn", "3g", 0.7607, 0, 0.5], ["C", "1a", 0, 0, 0], ["C", "2d", "1/3", "2/3", 0.5]], "relaxed_in": "r²SCAN", "before_relaxation": {"source": "a guess, made by putting other elements into a known structure and scaling its cell", "space_group": "P-62m", "cell": {"a": 5.893, "c": 3.294}, "sites": [["Hf", "3f", 0.4126, 0, 0], ["Mn", "3g", 0.7521, 0, 0.5], ["C", "1a", 0, 0, 0], ["C", "2d", "1/3", "2/3", 0.5]]}}, "notes_on_the_results": {"notes": ["DFT reaches this structure both by itself and after a learned potential has taken the relaxation's first steps. No distortion of lower symmetry was looked for, except any that an order of spins or orbitals brings, so the crystal may be unstable against one.", "Through its 5 C, Hf shares edges with 6 Hf and 6 Mn, and corners with 10 Hf (Hf–C–Hf 120 to 135°) and 6 Mn. Through its 4 C, Mn shares edges with 6 Hf and 2 Mn, and corners with 6 Hf and 10 Mn (Mn–C–Mn 93 to 140°).", "The formation energy is relative to hcp Hf, antiferromagnetic δ-Mn (lower in r²SCAN than its usual form) and graphite.", "This is the lowest state found from 15 collinear starts. The list's distances and energies, per Mn, are from rougher runs with fewer k-points, on the structure relaxed from parallel spins. With the two compared states relaxed and with the full k-points, the best magnetic state is antiferromagnetic, with moments of up to 2.7 μB, and lies 97 meV per Mn higher."]}, "run_times": {"relaxation_and_ground_state": ["The learned potential PET-OMat, first guess at the structure, which DFT may not use (9 atoms): 15 s on 4 vCPUs (AMD EPYC).", "r²SCAN single point, 24 runs: from 19 s (9 atoms, 432 k-points, light settings) to 2.4 min (9 atoms, 396 k-points, spin-polarised, light settings) on 4 vCPUs (Intel Xeon), summing to 24 min.", "r²SCAN single point, 22 runs (spin-polarised): from 10 s (18 atoms, 198 k-points, light settings) to 75 s (18 atoms, 216 k-points, light settings) on 16 vCPUs, summing to 12 min.", "r²SCAN relaxation, 16 runs: from 12 s (9 atoms, 432 k-points, spin-polarised, 6 steps) to 2.6 min (18 atoms, 6×6×6 k-mesh, spin-polarised, 10 steps) on 16 vCPUs, summing to 13 min.", "r²SCAN relaxation, 2 runs (9 atoms): 49 s (432 k-points, 7 steps) and 64 s (200 k-points, spin-polarised, 6 steps) on 4 vCPUs (Intel Xeon).", "r²SCAN single point with band energies (9 atoms, 448 k-points, bands at 335 k-points): 17 s on 16 vCPUs (Intel Xeon).", "r²SCAN single point with density of states (9 atoms, 250 k-points, 2,000-point k-mesh for the density of states): 21 s on 16 vCPUs (Intel Xeon).", "r²SCAN+SOC single point with density of states (9 atoms, 250 k-points, 2,000-point k-mesh for the density of states): 36 s on 16 vCPUs (AMD EPYC).", "Together these used 8.6 vCPU-hours."]}}